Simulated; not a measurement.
{"formula": "Nb4SnC2Te", "space_group": "P-6m2", "property": "plasma frequency and Fermi velocity", "method": {"name": "r²SCAN", "program": "The DFT code and BoltzTraP2 26.3.1", "known_error": "In our tests on 28 metals, its plasma frequencies missed the measured ones by 13% in the median and were mostly too high, most of all in the magnets Fe and FeSn, at 1.7 and 2.6 times the measured."}, "notes": ["BoltzTraP2 interpolated the bands from 120 irreducible k-points. The sums over the Fermi surface are at 300 K, without spin–orbit coupling. The plasma frequency is Drude's, unscreened. All electrons are taken to have one mean free path λ, which isn't calculated. Correlations that make electrons heavier are left out."], "structure": {"cell": {"a": 3.383, "c": 13.088}, "sites": [["Nb", "2g", 0, 0, 0.3346], ["Nb", "2h", "1/3", "2/3", 0.1726], ["Sn", "1a", 0, 0, 0], ["C", "2i", "2/3", "1/3", 0.2543], ["Te", "1d", "1/3", "2/3", 0.5]], "relaxed_in": "r²SCAN", "starting_structure": "a calculated one from the Open Quantum Materials Database"}, "values": {"plasma_frequency_eV": 4.39, "rms_fermi_velocity_1e5_m_per_s": 4.77, "resistivity_times_mean_free_path_1e-16_ohm_m2": 14.6, "lowest_plasma_frequency_eV": 3.68, "highest_plasma_frequency_eV": 4.71, "resistivity_times_mean_free_path_along_best_axis_1e-16_ohm_m2": 11.7, "resistivity_times_mean_free_path_along_worst_axis_1e-16_ohm_m2": 28.9}, "ground_state": {"method": "r²SCAN", "program": "dft", "energy_above_hull_meV_per_atom": 100, "magnetic_order": "none"}, "notes_on_the_results": {"notes": ["The plasma frequency is 4.71 eV in the ab plane and 3.68 along c, with a root mean square of 4.39. On their own k-mesh, these sums have 0.53 states per eV and atom at the Fermi level.", "The resistivity times λ is 11.7 × 10⁻¹⁶ Ω m² in the ab plane and 28.9 along c, with a harmonic mean of 14.6."]}, "run_times": {"this_property": ["r²SCAN single point with band energies, 2 runs (8 atoms, 432 k-points): 16 s (bands at 72 k-points) and 20 s (bands at 120 k-points) on 4 vCPUs (Intel Xeon).", "r²SCAN single point with band energies (8 atoms, 432 k-points, bands at 320 k-points): 13 s on 16 vCPUs (AMD EPYC).", "BoltzTraP2, band interpolation and Boltzmann transport, 2 runs (8 atoms): 8 s (6 bands, 72 irreducible k-points) and 8 s (7 bands, 120 irreducible k-points) on 4 vCPUs (Intel Xeon).", "Together these used 6.9 vCPU-minutes."]}}